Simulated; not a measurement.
{"material": "amorphous SiO₂/largely crystalline HfO₂ with an oxide layer of 75% Ga and 25% C", "family": "dipole layers between amorphous silica and largely crystalline hafnia", "design": {"dopant": "C", "codopant": "Ga", "share": 75}, "added_cations_1e14_per_cm2": {"C": 1.81, "Ga": 5.44}, "method": "Learned potentials made this structure. NEP89 quenched the two films, and PET-MAD relaxed them, and then, with every mass set to 25 u, melted the middle of the stack at 5000 K, held it at 3200 K for 4.5 ps, cooled it to 1400 K in 9 ps and then to 100 K, and relaxed it. r²SCAN at 500 eV (PAW, Γ point, dipole correction) then relaxed it for up to 12 steps, towards 0.12 eV/Å. Atoms tagged 0 stayed where the potentials put them, and those tagged 2 moved as one body. The undoped stacks' and crystalline oxides' values were calculated beforehand in the DFT code, with the same PAW files. A threshold shift is the vacuum step of a blank, which is the same stack with a layer of HfO₂, less this stack's. In trials with C alone, no chain of bonds joined the silica to the hafnia in 12 of 16 cells. The shift of such a cell is that of two separate faces with the oxide between them, and not of a bonded gate stack. About half of the carbon was free CO₂.", "check_against_measurements": "This method missed its check: for six elements, differences between mean shifts were 0.32 V off, where 0.25 was allowed and predicting no change gives 0.44. That supports a large change's direction, and not its size. The other quantities are unchecked. No measured shift was compared for C. No measured shift was compared for Ga.", "limits": "There is no silicon channel, gate metal or fixed charge, and the layer was put at the interface by hand. The potentials have no explicit long-range electrostatics. PET-MAD's energies favour large dipoles more than r²SCAN's do, so it probably exaggerates differences between layers. The slab's free faces can set its gap. The melt's height is fixed by an assumed volume for each oxide, which the added thickness mostly repeats.", "note": "This is one small glass. Its step scatters from glass to glass by 0.6 to 1.2 V, depending on the layer, so only the mean of many is a prediction. A state's shares are as the DFT code divides it among the atoms, and another division would give other shares.", "zero_of_the_shifts": "The blank only adds HfO₂ to HfO₂, which should shift nothing, yet its vacuum step lies 0.26 ± 0.05 V from that of the stack with no layer, for an unknown cause. So the zero of these shifts is unsure by about that much, and those from the blank were mostly more negative than the measured ones.", "threshold_shift_of_all_cells_V": {"mean": 0.051, "standard_error": 0.082, "cells": 126, "mean_from_the_stack_with_no_layer": 0.314}, "r2SCAN": {"vacuum_step_hafnia_less_silica_eV": -1.328, "slab_gap_eV": 4.301, "highest_filled_state_shares": {"O": 0.94, "Si": 0.01, "Hf": 0.01, "C": 0.03, "Ga": 0.0}, "lowest_empty_state_shares": {"O": 0.45, "Si": 0.01, "Hf": 0.47, "C": 0.0, "Ga": 0.07}, "threshold_shift_V": 0.183, "largest_force_left_eV_per_angstrom": 0.427, "dopants": {"C": {"effective_coordination_number": 2.83, "oxygen_bond_angstrom": 1.272, "share_of_its_oxygens_on_Si": 0.33, "share_of_its_oxygens_on_Hf": 0.0}, "Ga": {"effective_coordination_number": 4.21, "oxygen_bond_angstrom": 1.883, "share_of_its_oxygens_on_Si": 0.45, "share_of_its_oxygens_on_Hf": 0.55}}, "Si_O_Si_bridges": 41, "oxygens_on_one_Si": 14, "O_O_bonds": 0}, "structure_from_the_learned_potentials": {"cell_angstrom": [10.5, 10.5, 29.0], "elements": "O O O O O O O O O Si O O Si Si O Si Si Si O O O O O O O Si O O O O O Si O O O O O O O O O O Si Si Si O Si O O O Si O O O Si Si O O Si Si Si O Si O Si Si O O Si O Si Si O Hf O O Hf Hf Hf O O Hf Hf O O O O Hf O O O O Hf Hf Hf Hf Hf O O O O Hf Hf O O O Hf O Hf O O O Hf Hf O O Hf O O Hf O Hf O O O Hf Hf O O O O O O Hf O O O O O O O O O O O C Ga O Ga O O O Ga Ga O O O O O Ga O O Ga O C", "tags": "011011101101010001010010001001110010000111001101111111010001000001001111211122121221111211221111112221122222122211212222221212211111221222121111111111111111111111111", "positions_angstrom": [[2.528, 2.356, 7.855], [2.872, 7.954, 10.99], [8.996, 8.48, 10.678], [9.384, 2.866, 5.583], [3.593, 4.232, 11.985], [0.77, 4.622, 11.979], [8.009, 9.124, 15.371], [5.701, 1.542, 8.241], [3.806, 1.986, 10.097], [1.638, 7.877, 9.984], [9.777, 0.232, 5.852], [0.701, 6.708, 10.533], [1.121, 2.605, 8.629], [8.011, 0.055, 14.456], [4.651, 5.591, 5.313], [5.046, 5.304, 8.467], [5.757, 1.38, 6.628], [9.773, 9.638, 9.911], [10.267, 6.33, 7.668], [5.598, 4.317, 13.71], [6.161, 8.542, 7.97], [0.676, 4.146, 8.473], [4.511, 8.806, 12.828], [8.3, 8.687, 6.301], [2.06, 7.514, 8.453], [2.782, 2.344, 6.237], [2.951, 10.496, 11.435], [6.246, 7.569, 5.527], [6.214, 5.723, 7.435], [8.759, 1.985, 12.313], [0.853, 9.301, 10.006], [10.241, 5.612, 11.182], [2.756, 3.814, 5.549], [6.211, 10.37, 6.153], [5.857, 2.767, 11.237], [10.495, 1.789, 7.788], [9.468, 9.701, 8.307], [2.093, 6.323, 6.144], [4.251, 1.66, 6.015], [5.029, 9.155, 10.237], [1.274, 1.889, 10.062], [6.903, 7.236, 10.364], [6.706, 8.83, 6.473], [8.045, 3.649, 6.169], [3.885, 9.14, 11.41], [4.42, 2.048, 13.267], [3.29, 5.213, 6.131], [7.382, 7.948, 12.888], [2.029, 2.253, 12.375], [4.742, 6.654, 9.294], [2.557, 1.486, 10.984], [5.511, 3.981, 9.188], [6.449, 0.328, 14.259], [9.044, 6.284, 12.042], [1.117, 7.121, 7.182], [4.987, 3.374, 12.524], [1.428, 1.684, 5.588], [7.371, 4.934, 5.341], [9.78, 4.975, 8.434], [2.098, 3.91, 12.563], [6.162, 5.963, 5.83], [6.855, 2.518, 6.192], [9.676, 9.382, 6.736], [8.59, 4.231, 7.609], [10.389, 1.69, 6.156], [5.748, 7.928, 9.436], [3.717, 4.89, 7.662], [0.492, 8.458, 6.491], [8.035, 7.486, 11.497], [9.346, 5.001, 9.974], [5.284, 2.469, 9.662], [7.366, 5.843, 16.925], [3.554, 9.038, 23.687], [5.478, 1.01, 19.317], [6.485, 2.726, 19.24], [3.716, 5.846, 15.967], [1.805, 2.637, 23.257], [1.805, 7.886, 23.254], [10.377, 4.125, 18.159], [7.056, 6.597, 23.623], [1.433, 5.542, 17.607], [3.554, 5.222, 22.156], [5.305, 7.885, 23.255], [2.101, 8.81, 16.731], [0.568, 3.448, 16.384], [3.625, 0.234, 20.03], [6.772, 5.549, 19.928], [0.058, 10.472, 22.156], [10.402, 5.473, 19.95], [4.754, 6.355, 18.367], [0.052, 3.788, 23.68], [5.304, 9.352, 21.867], [2.252, 1.743, 19.543], [3.045, 1.981, 14.631], [5.283, 4.284, 19.02], [0.973, 9.379, 18.479], [5.666, 7.51, 19.777], [4.001, 2.607, 19.005], [0.056, 6.598, 23.623], [3.556, 1.348, 23.629], [1.805, 4.101, 21.865], [10.382, 1.454, 16.459], [3.843, 7.686, 17.157], [8.807, 9.356, 21.863], [1.807, 1.375, 21.675], [8.808, 6.627, 21.669], [8.805, 2.635, 23.25], [0.056, 9.039, 23.681], [8.738, 0.661, 19.084], [7.052, 3.786, 23.676], [5.302, 1.373, 21.669], [7.056, 1.346, 23.62], [8.716, 6.787, 19.49], [1.869, 6.121, 19.506], [5.305, 6.624, 21.672], [3.524, 10.47, 14.815], [5.303, 2.636, 23.25], [8.804, 4.104, 21.862], [8.81, 1.376, 21.667], [0.054, 5.221, 22.155], [1.807, 6.623, 21.672], [7.055, 10.47, 22.154], [0.074, 0.071, 19.98], [3.555, 3.789, 23.683], [10.248, 7.886, 18.948], [7.054, 5.221, 22.155], [3.555, 10.471, 22.161], [6.97, 0.263, 17.764], [0.648, 8.602, 14.274], [9.785, 10.234, 17.544], [7.427, 8.169, 20.07], [1.593, 0.856, 17.897], [1.808, 9.35, 21.863], [8.806, 7.888, 23.251], [7.086, 0.204, 20.165], [3.555, 6.596, 23.627], [0.055, 1.347, 23.627], [5.302, 4.102, 21.861], [3.518, 5.129, 20.072], [7.055, 9.037, 23.68], [9.372, 2.327, 18.181], [2.519, 7.906, 18.981], [1.231, 3.395, 19.35], [7.252, 7.326, 17.691], [7.384, 6.1, 15.358], [8.952, 0.836, 12.051], [1.896, 9.68, 15.137], [3.942, 3.072, 15.961], [1.965, 5.016, 15.823], [8.848, 1.157, 15.277], [2.121, 3.944, 14.205], [6.171, 4.687, 17.055], [4.994, 4.527, 15.448], [6.664, 9.104, 17.024], [8.78, 10.322, 12.938], [9.376, 0.467, 10.806], [8.692, 5.354, 17.797], [1.547, 6.66, 14.874], [5.241, 8.55, 15.86], [8.127, 7.481, 14.457], [1.226, 0.91, 15.077], [9.866, 6.826, 14.698], [5.098, 9.637, 14.296], [5.085, 8.922, 18.404], [0.518, 7.353, 14.626]]}, "structure_after_r2SCAN": {"cell_angstrom": [10.5, 10.5, 29.0], "elements": "O O O O O O O O O Si O O Si Si O Si Si Si O O O O O O O Si O O O O O Si O O O O O O O O O O Si Si Si O Si O O O Si O O O Si Si O O Si Si Si O Si O Si Si O O Si O Si Si O Hf O O Hf Hf Hf O O Hf Hf O O O O Hf O O O O Hf Hf Hf Hf Hf O O O O Hf Hf O O O Hf O Hf O O O Hf Hf O O Hf O O Hf O Hf O O O Hf Hf O O O O O O Hf O O O O O O O O O O O C Ga O Ga O O O Ga Ga O O O O O Ga O O Ga O C", "tags": "011011101101010001010010001001110010000111001101111111010001000001001111211122121221111211221111112221122222122211212222221212211111221222121111111111111111111111111", "positions_angstrom": [[2.528, 2.356, 7.855], [2.954, 7.998, 11.018], [9.093, 8.502, 10.571], [9.384, 2.866, 5.583], [3.855, 4.219, 11.817], [1.002, 4.692, 11.994], [8.749, 9.034, 14.89], [5.701, 1.542, 8.241], [3.814, 2.073, 10.006], [1.72, 7.91, 9.991], [9.777, 0.232, 5.852], [0.788, 6.755, 10.559], [1.121, 2.605, 8.629], [8.633, 0.022, 14.122], [4.651, 5.591, 5.313], [5.046, 5.304, 8.467], [5.757, 1.38, 6.628], [9.873, 9.673, 9.844], [10.267, 6.33, 7.668], [6.084, 4.283, 13.304], [6.161, 8.542, 7.97], [0.676, 4.146, 8.473], [4.348, 9.188, 13.038], [8.3, 8.687, 6.301], [2.06, 7.514, 8.453], [2.782, 2.344, 6.237], [3.023, 10.547, 11.283], [6.246, 7.569, 5.527], [6.214, 5.723, 7.435], [9.169, 2.089, 12.133], [0.946, 9.338, 9.981], [10.4, 5.603, 11.203], [2.756, 3.814, 5.549], [6.211, 10.37, 6.153], [5.986, 2.547, 11.112], [10.495, 1.789, 7.788], [9.468, 9.701, 8.307], [2.093, 6.323, 6.144], [4.251, 1.66, 6.015], [5.183, 9.062, 10.412], [1.274, 1.866, 10.032], [7.03, 7.16, 10.199], [6.706, 8.83, 6.473], [8.045, 3.649, 6.169], [3.926, 9.216, 11.442], [4.58, 2.155, 13.314], [3.29, 5.213, 6.131], [7.526, 8.022, 12.721], [2.162, 2.336, 12.252], [4.754, 6.664, 9.296], [2.602, 1.544, 10.906], [5.541, 4.001, 9.208], [7.1, 0.402, 13.882], [9.154, 6.341, 12.0], [1.117, 7.121, 7.182], [5.202, 3.314, 12.361], [1.428, 1.684, 5.588], [7.371, 4.934, 5.341], [9.78, 4.975, 8.434], [2.381, 3.925, 12.485], [6.162, 5.963, 5.83], [6.855, 2.518, 6.192], [9.676, 9.382, 6.736], [8.59, 4.231, 7.609], [10.389, 1.69, 6.156], [5.801, 7.9, 9.432], [3.717, 4.89, 7.662], [0.492, 8.458, 6.491], [8.117, 7.504, 11.332], [9.452, 5.017, 10.01], [5.318, 2.458, 9.596], [8.292, 5.574, 16.305], [4.35, 8.571, 23.09], [6.239, 0.59, 18.736], [7.21, 2.358, 18.562], [4.555, 6.006, 15.355], [2.601, 2.17, 22.66], [2.602, 7.419, 22.657], [11.238, 3.666, 17.551], [7.853, 6.13, 23.026], [2.121, 5.28, 16.962], [4.35, 4.755, 21.559], [6.101, 7.418, 22.658], [2.915, 8.517, 16.112], [1.543, 2.745, 16.003], [4.364, -0.205, 19.45], [7.553, 5.132, 19.287], [0.854, 10.006, 21.559], [11.187, 4.985, 19.368], [5.6, 6.112, 17.747], [0.849, 3.321, 23.083], [6.1, 8.886, 21.27], [3.016, 1.338, 19.015], [3.54, 2.078, 14.981], [5.992, 3.873, 18.258], [1.804, 8.962, 17.919], [6.508, 7.095, 19.257], [4.764, 2.159, 18.508], [0.852, 6.131, 23.026], [4.352, 0.881, 23.032], [2.602, 3.635, 21.268], [11.135, 0.921, 15.979], [4.72, 7.604, 16.72], [9.603, 8.89, 21.266], [2.603, 0.908, 21.078], [9.604, 6.16, 21.072], [9.601, 2.168, 22.652], [0.852, 8.573, 23.084], [9.534, 0.258, 18.608], [7.848, 3.319, 23.079], [6.098, 0.906, 21.072], [7.852, 0.88, 23.023], [9.559, 6.346, 18.909], [2.628, 5.753, 18.917], [6.101, 6.158, 21.074], [4.427, 10.714, 15.236], [6.099, 2.169, 22.653], [9.6, 3.638, 21.265], [9.607, 0.91, 21.07], [0.85, 4.754, 21.558], [2.604, 6.157, 21.074], [7.851, 10.003, 21.557], [0.912, -0.351, 19.426], [4.351, 3.322, 23.085], [11.183, 7.404, 18.505], [7.85, 4.755, 21.557], [4.351, 10.004, 21.563], [7.846, -0.015, 17.228], [1.393, 8.704, 13.7], [10.547, 9.744, 17.057], [8.284, 7.734, 19.505], [2.388, 0.443, 17.368], [2.604, 8.883, 21.266], [9.602, 7.421, 22.654], [7.853, -0.206, 19.596], [4.351, 6.13, 23.029], [0.851, 0.88, 23.029], [6.099, 3.636, 21.263], [4.323, 4.787, 19.44], [7.852, 8.571, 23.083], [10.209, 1.907, 17.729], [3.351, 7.548, 18.406], [2.172, 3.096, 18.716], [8.209, 7.04, 17.092], [8.242, 5.883, 14.752], [9.303, 0.953, 11.787], [2.945, 9.538, 14.519], [4.744, 3.297, 16.032], [2.798, 5.415, 15.266], [9.498, 1.081, 14.942], [2.636, 4.013, 14.103], [7.065, 4.481, 16.448], [5.748, 4.552, 15.061], [7.59, 8.816, 16.547], [9.349, 10.388, 12.61], [9.425, 0.6, 10.495], [9.589, 4.998, 17.147], [2.314, 6.763, 14.088], [6.094, 8.47, 15.419], [8.788, 7.39, 13.928], [1.988, 0.614, 14.553], [10.619, 6.918, 14.154], [5.722, 9.848, 14.211], [6.008, 8.69, 17.999], [1.249, 7.468, 13.985]]}, "run_times": ["melt and quench of 2 cells with the learned potential PET-MAD, 64 runs (165 atoms): 2,053 to 5,381 s each on 4 vCPUs (AMD EPYC, Intel Xeon).", "r²SCAN relaxation, 126 runs (165 atoms): 139 to 1,157 s each on 16 vCPUs (AMD EPYC, Intel Xeon).", "HSE06 single point, 4 runs (165 atoms): 400 to 751 s each on 16 vCPUs (AMD EPYC, Intel Xeon)."]}